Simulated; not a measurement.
{"formula": "YI3", "space_group": "R-3", "property": "Seebeck coefficient against doping and temperature", "of": {"carriers": "holes"}, "method": {"name": "Boltzmann equation at a constant relaxation time, on HSE06's bands with spin–orbit coupling, as our own script fitted them to its levels and r²SCAN's", "program": "The DFT code and BoltzTraP2 26.3.1", "known_error": "In our only tests with gaps over 1 eV in r²SCAN, on three oxides and TiCoSb, whose gaps reach 2.2 eV, it fell short of all 14 measured coefficients, typically by a third."}, "notes": ["BoltzTraP2 interpolated the bands from 273 k-points that symmetry leaves distinct, and misses further points near the edges by about 3 meV.", "Each mass is that of one parabolic band with as many holes and the same conductivity or Seebeck coefficient.", "The values without an axis are for grains of all orientations side by side.", "While one sign of carrier conducts, the coefficient depends on how the relaxation time changes with energy, and not on its length. The second set of values has scattering in proportion to the density of states, which in doped crystals missed measurements by more, nearly always falling short, and sometimes had the wrong sign.", "Doping only moves the Fermi level in the static crystal's bands, which is crude at 10²¹ per cm³. Phonon drag and polarons are left out, and whether the crystal can be so doped or so heated isn't calculated.", "The remaining notes are on the crystal's structure and ground state.", "The gap of a halide in r²SCAN+rVV10 is typically 25 to 35% too narrow, by our tests.", "With spin–orbit coupling a gap in r²SCAN+rVV10 is usually too narrow, so it needn't be nearer the real one than the gap without."], "values": {"net_doping_per_cm3": [1e+18, 1e+19, 1e+20, 1e+21], "seebeck_coefficient_microvolt_per_K": {"300 K": [495, 302, 146, 50], "600 K": [620, 423, 238, 87], "900 K": [681, 483, 289, 113]}, "seebeck_coefficient_with_scattering_by_density_of_states_microvolt_per_K": {"300 K": [407, 216, 73, 17], "600 K": [526, 330, 152, 34], "900 K": [595, 398, 208, 54]}, "seebeck_coefficient_by_axis_microvolt_per_K": {"a": {"300 K": [521, 329, 170, 54], "600 K": [644, 447, 257, 91], "900 K": [695, 497, 301, 116]}, "c": {"300 K": [474, 281, 120, 42], "600 K": [591, 394, 211, 80], "900 K": [660, 462, 270, 109]}}, "conductivity_over_relaxation_time_1e18_per_ohm_m_s": {"300 K": [0.031, 0.3, 2.6, 21], "600 K": [0.025, 0.25, 2.4, 19], "900 K": [0.021, 0.21, 2.0, 16]}, "conductivity_over_relaxation_time_by_axis_1e18_per_ohm_m_s": {"a": {"300 K": [0.02, 0.2, 2.1, 21], "600 K": [0.021, 0.21, 2.1, 19], "900 K": [0.019, 0.19, 1.9, 16]}, "c": {"300 K": [0.051, 0.49, 3.8, 21], "600 K": [0.034, 0.33, 3.0, 19], "900 K": [0.025, 0.25, 2.4, 17]}}, "fermi_level_below_the_valence_band_top_eV": {"300 K": [-0.08, -0.02, 0.06, 0.24], "600 K": [-0.23, -0.11, 0.02, 0.22], "900 K": [-0.41, -0.23, -0.05, 0.19]}, "conductivity_mass_in_electron_masses": {"300 K": [0.92, 0.94, 1.1, 1.4], "600 K": [1.1, 1.1, 1.2, 1.5], "900 K": [1.3, 1.3, 1.4, 1.7]}, "seebeck_mass_in_electron_masses": {"300 K": [1.0, 1.0, 1.3, 1.7], "600 K": [1.3, 1.3, 1.4, 1.5], "900 K": [1.4, 1.4, 1.4, 1.4]}, "highest_power_factor_over_relaxation_time_1e10_W_per_m_K2_s": {"300 K": 6.5, "600 K": 18, "900 K": 25}, "doping_at_that_power_factor_per_cm3": {"300 K": 3e+20, "600 K": 4e+20, "900 K": 5e+20}, "seebeck_coefficient_at_that_power_factor_microvolt_per_K": {"300 K": 96, "600 K": 140, "900 K": 166}, "with_a_coefficient_of_at_least_100_microvolt_per_K": {"highest_power_factor_over_relaxation_time_1e10_W_per_m_K2_s": {"300 K": 6.5}, "doping_at_that_power_factor_per_cm3": {"300 K": 3e+20}, "seebeck_coefficient_at_that_power_factor_microvolt_per_K": {"300 K": 101}}, "gap_of_these_bands_eV": 3.32}, "structure": {"cell": {"a": 7.493, "c": 20.812}, "sites": [["Y", "6c", 0, 0, 0.1663], ["I", "18f", 0.0009, 0.3423, 0.4158]], "relaxed_in": "r²SCAN+rVV10", "starting_structure": "a measured one from the Crystallography Open Database"}, "ground_state": {"method": "r²SCAN+rVV10", "program": "dft", "energy_above_hull_meV_per_atom": 0, "magnetic_order": "none"}, "notes_on_the_results": {"notes": ["The bands are r²SCAN's, corrected by a fit to HSE06's own levels at 34 k-points. Near the edges the fit misses a point that is left out of it by about 2 meV, on average.", "The bands have a gap of 3.32 eV, against a gap of 2.80 eV in r²SCAN with spin–orbit coupling.", "Within 0.3 eV of their top, the valence bands have maxima at Γ (one valley) and at Γ (one valley, 0.08 eV lower).", "The highest power factor is sought among the dopings of 10¹⁷ to 10²¹ per cm³ that give the coefficient the carriers' own sign, and leave the Fermi level within 0.5 eV of the gap. At 300 K its coefficient is under 100 μV/K in size, so the carriers' own conduction of heat would leave a poor thermoelectric."]}, "run_times": {"this_property": ["r²SCAN single point, 2 runs (8 atoms): 7 s (3×3×3 k-mesh) and 9 s (5×5×5 k-mesh) on 4 vCPUs (AMD EPYC).", "r²SCAN single point with band energies, 4 runs (8 atoms, 3×3×3 k-mesh): from 7 s (bands at 15 k-points) to 16 s (bands at 51 k-points) on 4 vCPUs (AMD EPYC), summing to 47 s.", "r²SCAN+SOC single point with band energies, 5 runs (8 atoms, 3×3×3 k-mesh): from 10 s (bands at 23 k-points) to 35 s (bands at 90 k-points) on 16 vCPUs (AMD EPYC), summing to 2.0 min.", "r²SCAN+SOC single point with band energies, 2 runs (8 atoms, 3×3×3 k-mesh, bands at 4 k-points): 11 to 15 s each on 4 vCPUs.", "Gaussian-process model of a hybrid's correction to the bands, 3 runs: 1 to 2 s each on 4 vCPUs (AMD EPYC), summing to 5 s.", "HSE06+SOC single point with band energies, 2 runs (8 atoms, 16 k-points, light settings): 2.2 min (bands at 12 k-points) and 2.7 min (bands at 18 k-points) on 16 vCPUs (AMD EPYC).", "BoltzTraP2, band interpolation and Boltzmann transport (8 atoms, 11 bands, 273 irreducible k-points): 6 s on 4 vCPUs (AMD EPYC).", "BoltzTraP2, band interpolation and search for valleys (8 atoms, 11 bands, 273 irreducible k-points): 3 s on 4 vCPUs (AMD EPYC).", "Together these used 2.0 vCPU-hours."]}}